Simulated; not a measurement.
{"film": "amorphous In–Ga–Zn oxide (In:Ga:Zn = 1:4:1)", "defect": "one F in place of an O", "series": "F atoms in place of O in amorphous In–Ga–Zn oxide (In:Ga:Zn = 1:4:1), from site to site", "method": "Plane-wave PAW DFT in our DFT code, at the one k-point (¼, ¼, ¼) and at the film's own fixed lattice. r²SCAN found the structures, with the middle of a smooth cutoff at 330 eV in the searches and then at 540 eV. HSE06, DD-PBE0 and HISS are single points at those structures, at 510 eV. DD-PBE0 has 1/ε∞ = 0.294 of exact exchange, by the film's calculated ε∞, and HISS is a double range-separated hybrid. An even number of electrons was relaxed without spin, and then tested for a lower magnetic state in r²SCAN, but not in the hybrids. \"HSE06, relaxed\" is no single point, but has each structure converged again in HSE06. At each charge DFT relaxed starting structures about the site. Where a first round of those gave a form of the wanted sort, with an even number of electrons, a learned potential proposed more. The lowest form of that sort was taken, which needn't be the lowest in the cell. Where hops were searched, it then settled, step by step, into any lower minimum that it reaches with its charge kept, either over less than 0.2 eV or, if that minimum is no hop away, by a way no higher than its lowest hop. The film wasn't annealed about it. At +1 it's the ion F⁻ at the chosen O's site, or within 2.5 Å of it. At −1, r²SCAN searched for a form that traps two further electrons on metals, of which one lies within 4.2 Å of that site or of the ion. Where there is none, or the level (+1/−1) lies over the conduction edge, it's a shallow donor as far as this search shows, and any such trap is at most metastable. Its starts had the ion at or beside its site, so that form and level are for an ion that has had no time to diffuse away. Parting into a neutral vacancy and a distant ion is often lower, and is estimated apart, where both were calculated. That adds the vacancy's formation energy to that of the added ion that is its cell's lowest in r²SCAN, with no interaction or barrier. Charge 0 wasn't searched, since all three traps of one electron that we tested gave it to the band in a larger cell. A formation energy has the Fermi level at the same method's conduction edge, counts F from ½F₂ and O from ½O₂ at rest, and has Kumagai and Oba's correction for a charge's images. A level (q/q′) is the Fermi level at which those charges' lowest forms tie. Unless they say otherwise, levels are counted from the same method's conduction edge in the perfect cell, with its atoms at rest, so a positive one is in the band. The valence edge is that cell's highest filled level, and a level under it means that the holes would rather be in the band. Two charges' forms may lie at different places, and what is calculated from both then includes the energy of that move. The edges are from a 2×2×2 mesh through Γ. Electrons that spread over more than a quarter of the atoms are the band's, and give no value. Atoms' charges and spins, lengths and harmonic wavenumbers are r²SCAN's, the last with all but the defect's own atoms held. A free energy adds the ideal gases, those atoms' modes and an O₂'s spin states, less the chosen O's three modes for each O of the film that those atoms include or replace, and no other change in the film's vibrations or edges. To see whether the glass itself had relaxed, each of r²SCAN's forms was undone and relaxed, which can miss a gain. A form one hop away wasn't, and may include one. It's the end of a hop that was recorded, and others may end lower. In, Ga and Zn count as bonded to O, F or N within 2.65, 2.35 and 2.5 Å, and to Cl within 0.35 more. Two anions are bonded within 2.1 Å, or 2.3 with Cl. A metal's count of O leaves out an added O₂. Its bond to O is broken or made if it passes that length by 0.15 Å on both sides. Coordinates are in Å from the middle of the defect's anions, or from the O that has most of a lone hole, as are a form's distances to the chosen site and to other forms. The film's change leaves out any atom that is added or taken out, with its bonds.", "film's_making": "The film is modelled by 8 cubic, periodic and stoichiometric cells of 174 atoms, with no surface and no hydrogen of their own. A learned potential cooled each from a melt, at 10 K/ps from 1,900 to 700 K, at no pressure. r²SCAN relaxed the cells to zero pressure, though a cube keeps a shear stress of about 1 GPa, and aged them: it put a vacancy (neutral, and +2) or a proton at each O, or a hydride beside each metal atom, relaxed, undid that and relaxed again, and kept any form that was over 0.04 eV lower with no O–O or metal–metal bond. A wider search can still find lower ones. A sputtered or ALD film isn't made so, and its structure may differ.", "known_errors": "At 30 sites of ten such defects in three compositions, r²SCAN's search was repeated with up to twice the starts and other random shakes. Of their 55 forms, 51 kept their energy within 0.05 eV. The other four differed by 0.3 to 0.5 eV (20 to 35% of r²SCAN's mean gap), two each way, so a search can miss a lower form. The two that fell were among the five traps beside F or Cl, so the level (+1/−1) may well be too high, there by 0.15 eV. In cells four times as large, relaxed again in r²SCAN at the lower cutoff and with no new search, 55 formation energies moved by 0.13 eV, and 39 levels by 0.12 (root mean squares; both about 9% of that gap). Those of charged added O, of two holes and of two trapped electrons moved by up to 0.5. At the same structures, 16 r²SCAN levels differed in VASP by 0.04 eV, and 47 formation energies by 0.08 (root mean squares; 3 and 6% of that gap). From each method's conduction edge, 27 two-electron levels of added O, and of N, F or Cl in an O's place, lay on average 0.60 eV higher in r²SCAN than in the RPA with G₀W₀'s edge, and 0.42 higher in HSE06 (20 and 14% of G₀W₀'s gap). DD-PBE0's and HISS's differed from the RPA's by 2 and 4% of it (root mean squares).", "lab_check": "No energy or level of this defect in an amorphous film was compared with a measurement, so those and their trends with composition are unchecked. In crystals, the enthalpies of making ZnF₂ and GaF₃ from their metals' oxides and F₂, with O₂ given off, were compared with measured ones, at 298 K and with r²SCAN's harmonic modes. HSE06's were 2.5% off (0.05 eV for each F; a root mean square), within our bar of 0.2 eV, r²SCAN's and DD-PBE0's 3%, and HISS's 6%. In crystalline In₂O₃ and ZnO, r²SCAN's search found no form that traps further electrons. That agrees with measured films of In₂O₃ and (Mg,Zn)O, in which F is a shallow donor, though most of their F gives no carrier. HSE06's gap of amorphous InGaZnO₄ is 21% under measured ones, and DD-PBE0's and HISS's are 8 to 9% over.", "cell": {"atoms": "In12 Ga48 Zn12 O102", "side_Å": 12.87, "film's_density_g/cm³": 5.53}, "site": "cell 4, site 112 (Ga2Zn), an O that was chosen at random, apart from its cell's others", "that_O_in_the_perfect_film": {"its_metals_(and_how_many_O_each_has)": "Ga at 1.81 Å (4 O), Ga at 1.87 Å (4 O), Zn at 1.94 Å (4 O)", "Bader_charge_e": -1.32, "electron's_potential_energy_over_the_mean_at_O_eV": -0.27, "atoms_within_3.5_Å_of_it_xyz": "O 0.00 0.00 0.00; Ga 0.70 1.52 0.69; Ga 0.31 -1.54 1.00; Zn -1.30 0.00 -1.44; O 1.99 -1.21 1.62; O 0.23 1.43 2.49; O 2.53 1.30 0.57; O -0.90 -1.36 2.43; O -0.89 1.82 -2.21; O -2.80 -1.00 -0.62; O -0.17 -3.05 0.15; O -0.84 -1.97 -2.20; O 0.01 3.19 0.36; Ga -1.22 0.38 2.99; Ga 3.28 -0.45 0.55"}, "cell's_gap_eV": {"r²SCAN": 1.89, "HSE06": 3.02, "DD-PBE0": 4.16, "HISS": 3.99, "HSE06, relaxed": 3.07}, "calculated_static_permittivity_in_the_correction": 11.9, "charges": [{"charge": "+1", "starting_structures": "26", "it_is": "a fluoride ion", "its_anions": [{"atom": "F", "its_metals_(and_how_many_O_each_has)": "Ga at 1.88 Å (4 O), Zn at 2.02 Å (3 O)", "Bader_charge_e": -0.78}], "from_the_chosen_site_Å": 0.27, "film's_change": {"furthest_move": "Ga by 0.96 Å", "move_over_0.5_Å": "1 Ga and 1 O", "bonds_broken": "2 Ga–O", "bonds_made": "2 Ga–O"}, "atoms_within_3.5_Å_xyz": "F 0.00 0.00 0.00; Ga 0.63 1.76 0.20; Zn -1.22 0.07 -1.61; Ga 0.66 -2.06 1.36; O -0.21 1.83 -1.79; O 0.25 1.61 2.11; O -0.81 -1.30 2.25; O 2.10 -0.99 1.47; O 2.48 1.49 0.25; Ga -1.09 0.49 2.67; O -0.07 -2.97 -0.01; O -2.79 -0.84 -0.84; O -0.82 -1.81 -2.36; Ga 3.28 -0.24 0.29; O -2.71 0.80 1.85", "its_own_atoms'_wavenumbers_cm⁻¹": [436, 368, 154], "formation_energy_eV": {"r²SCAN": -0.39, "HSE06": -0.12, "DD-PBE0": 0.38, "HISS": 0.42, "HSE06, relaxed": -0.09}, "of_which_the_images'_correction_in_r²SCAN_eV": 0.09, "to_add_for_a_free_energy_eV": {"against": "1 bar of F₂ and 0.2 bar of O₂", "100 °C": -0.07}}, {"charge": "−1", "starting_structures": "48, of which 29 shared their charge with a band, or had no bond to hold it", "it_is": "a fluoride ion, with two electrons trapped near it", "its_anions": [{"atom": "F", "its_metals_(and_how_many_O_each_has)": "Ga at 1.88 Å (3 O), Zn at 2.26 Å (2 O)", "Bader_charge_e": -0.8}], "trapped_electrons": {"of_the_highest_filled_level": "Ga with 3 O has 26% (and gains 0.79 e), Zn with 2 O has 19% (and gains 0.37 e)", "closest_of_those_metals": "Ga–Zn at 2.42 Å, against 3.29 in the perfect film"}, "from_the_chosen_site_Å": 1.26, "film's_change": {"furthest_move": "Zn by 0.72 Å", "move_over_0.5_Å": "1 Zn", "bonds_broken": "1 Zn–O"}, "atoms_within_3.5_Å_xyz": "F 0.00 0.00 0.00; Ga -0.29 -0.93 1.61; Zn -1.85 1.27 -0.23; O 1.27 -0.37 2.31; O -0.91 -2.39 0.81; Ga -0.28 2.39 1.24; O -1.58 -1.51 -1.67; Ga 2.46 0.44 1.16; Ga -0.20 -2.62 -1.06; O 1.57 -2.31 -0.54; O 1.66 2.15 1.24; O 3.08 0.05 -0.47; O -3.27 -0.04 0.10; O -1.60 -0.50 2.91", "its_own_atoms'_wavenumbers_cm⁻¹": [417, 248, 189], "trapped_electrons'_Kohn–Sham_level_from_the_conduction_edge_eV": {"r²SCAN": -0.68, "HSE06": -1.35, "DD-PBE0": -2.36, "HISS": -1.93, "HSE06, relaxed": -1.4}, "formation_energy_eV": {"r²SCAN": 1.14, "HSE06": 0.92, "DD-PBE0": 0.47, "HISS": 0.67, "HSE06, relaxed": 0.89}, "of_which_the_images'_correction_in_r²SCAN_eV": 0.12, "to_add_for_a_free_energy_eV": {"against": "1 bar of F₂ and 0.2 bar of O₂", "100 °C": -0.07}}], "between_the_charges'_forms_in_r²SCAN_Å": {"+1 and −1": 1.3}, "levels_from_the_conduction_edge_eV": {"(+1/−1)": {"r²SCAN": 0.76, "HSE06": 0.52, "DD-PBE0": 0.05, "HISS": 0.13, "HSE06, relaxed": 0.49}}, "stablest_of_these_charges_at_the_conduction_edge,_before_any_hop": {"r²SCAN": "+1", "HSE06": "+1", "DD-PBE0": "+1", "HISS": "+1", "HSE06, relaxed": "+1"}, "those_methods_agree_on_it": true, "formation_energy_of_this_site's_bare_vacancy,_before_any_settling_elsewhere,_by_charge_eV": {"+2": {"r²SCAN": 4.09, "HSE06": 4.25, "DD-PBE0": 5.21, "HISS": 5.09, "HSE06, relaxed": 4.3}, "0": {"r²SCAN": 3.83, "HSE06": 3.67, "DD-PBE0": 3.75, "HISS": 4.07, "HSE06, relaxed": 3.66}}, "energy_of_filling_it_from_½F₂,_with_electrons_at_the_conduction_edge_eV": {"from charge 0 to +1": {"r²SCAN": -4.22, "HSE06": -3.79, "DD-PBE0": -3.37, "HISS": -3.65, "HSE06, relaxed": -3.75}, "from charge +2 to +1": {"r²SCAN": -4.48, "HSE06": -4.37, "DD-PBE0": -4.83, "HISS": -4.67, "HSE06, relaxed": -4.39}}, "if_it_parts_into_that_vacancy_and_a_distant_ion": {"added_ions_compared_in_this_cell": 2, "formation_energy_of_the_lowest_at_−1_eV": {"r²SCAN": -3.23, "HSE06": -3.28, "DD-PBE0": -3.85, "HISS": -4.01, "HSE06, relaxed": -3.3}, "its_sum_with_the_neutral_vacancy's_eV": {"r²SCAN": 0.6, "HSE06": 0.39, "DD-PBE0": -0.1, "HISS": 0.06, "HSE06, relaxed": 0.36}, "that_sum_over_the_searched_form_at_−1_eV": {"r²SCAN": -0.54, "HSE06": -0.53, "DD-PBE0": -0.57, "HISS": -0.61, "HSE06, relaxed": -0.53}, "level_(+1/−1)_with_that_sum,_from_the_conduction_edge_eV": {"r²SCAN": 0.49, "HSE06": 0.25, "DD-PBE0": -0.24, "HISS": -0.18, "HSE06, relaxed": 0.22}}, "notes": ["In r²SCAN, HSE06, DD-PBE0, HISS and relaxed HSE06 it's a shallow donor here, unless the ion can leave its site behind, and this form at −1 is at most metastable."], "note_on_the_runs": "A run of rough relaxations has up to four, with the time of all and the steps of the longest.", "run_times": ["rough r²SCAN relaxations of a search, in our DFT code, 24 runs (174 atoms): 141 to 1,690 s each on 4 vCPUs (AMD EPYC, Intel Xeon).", "relaxations with a learned potential, and not DFT (174 atoms): 6 s on one shared H100.", "r²SCAN relaxation and single point, in our DFT code, 2 runs (174 atoms): 221 to 255 s each on 8 vCPUs (AMD EPYC).", "single points in HSE06, DD-PBE0, HISS, with the search for lower states, in our DFT code, 2 runs (174 atoms): 42 to 54 s each on one H100.", "HSE06 relaxation and single point, in our DFT code, 2 runs (174 atoms): 22 to 32 s each on one H100.", "r²SCAN force constants by finite differences, in our DFT code, 3 runs (174 atoms): 224 to 459 s each on 8 vCPUs (AMD EPYC, Intel Xeon).", "the molecule F₂ in each method, with its modes, in our DFT code (2 atoms): 341 s on 8 vCPUs (Intel Xeon).", "the molecule O₂ in each method, in our DFT code (2 atoms): 68 s on one H200.", "rough r²SCAN relaxations of a search, in our DFT code (174 atoms): 8 s on one H200.", "r²SCAN relaxation and single point, in our DFT code (174 atoms): 13 s on one H200.", "single points in HSE06, DD-PBE0, HISS, with the search for lower states, in our DFT code (174 atoms): 36 s on one H200.", "HSE06 relaxation and single point, in our DFT code (174 atoms): 19 s on one H200.", "single points in r²SCAN, HSE06, DD-PBE0, HISS, with the search for lower states, in our DFT code (174 atoms): 114 s on one H200.", "single points in HSE06, with the search for lower states, in our DFT code (174 atoms): 37 s on one H200."]}